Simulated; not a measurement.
{"formula": "Fe(C4H4N8)(SCN)2·2H2O", "space_group": "P-1", "property": "Bader charges", "method": {"name": "r²SCAN+rVV10, with Bader's analysis of the density", "program": "our DFT code", "known_error": "In our tests on over 100 crystals, our DFT code's and VASP's mean charges of an element differed by 0.01 e in the median, and by about 0.3 e at most, in perchlorates, where our DFT code's match a calculation with all the electrons."}, "notes": ["Sites are numbered by element in the order of the structure's list, and are given only where an element's atoms differ by 0.05 e or more.", "A Bader charge is not an oxidation state: in a salt it's usually smaller, and in an alloy it also counts how the atoms share the space.", "Our own script averages the atoms' charges, and gives any maximum of the density on a bond between two like atoms of a non-metal or metalloid to those atoms."], "caution": "The crystal's structure or ground state is in some doubt; see the notes after the results.", "structure": {"cell": {"a": 5.861, "b": 6.671, "c": 8.668, "alpha": 84.17, "beta": 82.53, "gamma": 70.99}, "sites": [["Fe", "1a", 0, 0, 0], ["C", "2i", 0.0681, 0.7643, 0.7222], ["C", "2i", 0.2396, 0.3575, 0.2497], ["C", "2i", 0.3174, 0.1649, 0.7449], ["O", "2i", 0.3054, 0.7701, 0.041], ["N", "2i", 0.0369, 0.353, 0.3462], ["N", "2i", 0.0559, 0.5608, 0.5139], ["N", "2i", 0.0624, 0.1729, 0.1467], ["N", "2i", 0.1742, 0.1158, 0.835], ["N", "2i", 0.2575, 0.249, 0.1295], ["H", "2i", 0.2295, 0.7998, 0.6717], ["H", "2i", 0.3614, 0.4392, 0.2735], ["H", "2i", 0.3279, 0.764, 0.1518], ["H", "2i", 0.4574, 0.7881, 0.9863], ["S", "2i", 0.4784, 0.7643, 0.3735]], "relaxed_in": "r²SCAN+rVV10", "starting_structure": "a measured one from the Crystallography Open Database"}, "values": {"mean_charges_e": {"Fe": 1.41, "C": 0.89, "O": -1.19, "N": -0.78, "H": 0.4, "S": 0.15}, "charges_of_unlike_sites_e": {"C1": 1.08, "C2": 1.07, "C3": 0.52, "N1": -0.95, "N2": -0.01, "N3": -0.79, "N4": -1.41, "N5": -0.77, "H1": 0.18, "H2": 0.19, "H3": 0.59, "H4": 0.63}, "mean_basin_volumes_Å3": {"Fe": 7.9, "C": 9.5, "O": 16.3, "N": 12.7, "H": 3.5, "S": 29.4}}, "ground_state": {"method": "r²SCAN+rVV10", "program": "our DFT code", "energy_above_hull_meV_per_atom": 336, "magnetic_order": "none"}, "notes_on_the_results": {"notes": ["The remaining notes are on the crystal's structure and ground state.", "Its volume ends 8% smaller than in the measured structure from which it began. The calculation leaves out thermal and zero-point expansion.", "An atom of Fe has a shortest bond of 1.90 Å, against 2.11 in the starting structure. So it may have ended in a lower spin state than the real crystal's, and then the structure, moments and gap aren't the real one's.", "At its size, the gap in r²SCAN+rVV10 is typically 20 to 40% too narrow, by our tests, and can be under half the real one."]}, "run_times": {"this_property": ["Our DFT code, r²SCAN+rVV10 single point with Bader charges (29 atoms, 140 k-points): 32 s on 16 vCPUs (AMD EPYC)."]}}